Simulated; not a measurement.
{"formula": "MoNiIr2", "space_group": "I4/mmm", "property": "orbital make-up of the electronic states", "method": {"name": "r²SCAN, with Löwdin's projections of the states", "program": "our DFT code", "known_error": "In our tests on 61 crystals, our DFT code and VASP agreed within 0.05 eV on a centre and 1 point on a share nine times in ten, but another choice of orbitals often changes a share by 10 to 60% of itself, and typically moves a centre by 0.1 eV, or by 0.3 for an early metal's d and 0.7 for a metal's p."}, "notes": ["Our DFT code projects the states on free atoms' orbitals, made orthogonal by Löwdin's method, and our own script averages over energy, so counts and shares are approximate.", "A shell's centre is the mean energy of the middle 80% of its filled states, over all its element's atoms, and its marks are the means around their 10% and 90% points. Its count includes its share of the bonds, so a formally empty shell has one too.", "Energies are from the Fermi level, and states are counted down to −12 eV, or −17 for Mo 4d. A shell may have gaps between its marks, so its centre is a mean and needn't be a level. Weight in a distant band can pull a mark far out, and the centre too.", "Densities of states are of both spins, and are converged to about 5%, except beside narrow peaks and in dips. Those at the Fermi level are averaged over about 0.1 eV, so beside a steep edge they take in its tail.", "The rest of the states lies in shells that aren't named, such as most elements' outer s, or in no orbital, as between the atoms. Most metals' empty p shells aren't projected on, so their neighbours' counts and shares take in part of that weight.", "These states are calculated without spin–orbit coupling, which would split Ir 5d."], "caution": "The crystal's structure or ground state is in some doubt; see the notes after the results.", "values": {"filled_shells": {"Mo 4d": {"electrons_per_atom": 5.2, "centre_eV": -3.5, "lower_mark_eV": -6.2, "upper_mark_eV": -0.9}, "Ni 3d": {"electrons_per_atom": 8.8, "centre_eV": -1.95, "lower_mark_eV": -4.2, "upper_mark_eV": -0.6}, "Ir 5d": {"electrons_per_atom": 7.9, "centre_eV": -3.6, "lower_mark_eV": -6.0, "upper_mark_eV": -0.9}}, "states_at_the_fermi_level_per_eV_per_atom": 0.88, "mean_states_per_eV_per_atom_in_ranges_from_the_fermi_level": {"−1.5 to 0 eV": 1.22, "−0.3 to 0 eV": 1.02, "0 to 0.3 eV": 0.7, "0 to 1.5 eV": 0.77}, "shares_at_the_fermi_level_percent": {"Ir 5d": 43, "Ni 3d": 33, "Mo 4d": 14, "the rest": 10}, "states_at_the_fermi_level_per_eV_per_atom_of_its_element": {"Mo 4d": 0.5, "Ni 3d": 1.15, "Ir 5d": 0.76}}, "structure": {"cell": {"a": 3.839, "c": 7.406}, "sites": [["Mo", "2a", 0, 0, 0], ["Ni", "2b", 0, 0, 0.5], ["Ir", "4d", 0, 0.5, 0.25]], "relaxed_in": "r²SCAN", "starting_structure": "a calculated one from the Alexandria database"}, "ground_state": {"method": "r²SCAN", "program": "our DFT code", "energy_above_hull_meV_per_atom": 50, "magnetic_order": "ferromagnetic", "kind_of_order_is_decided_in_this_method": false}, "notes_on_the_results": {"notes": ["Within 1.5 eV of the Fermi level the density of states, per eV and atom and averaged over about 0.1 eV, is highest (1.73) at −1.40 eV. Within 1.5 eV of the Fermi level it is lowest (0.55) at +0.35 eV.", "The remaining notes are on the crystal's structure and ground state.", "The magnetic order is undecided, since the lowest states are too close to rank with confidence. DFT often gives a metal weak moments that the real one lacks, so this one's may not be real.", "The moments vanish in a run with spin–orbit coupling, so the magnetic order that is given may exist only without it."]}, "run_times": {"this_property": ["Our DFT code, r²SCAN single point with density of states, 3 runs (4 atoms, 19×19×19 k-mesh for the density of states, spin-polarised): from 41 s (10×10×10 k-mesh) to 78 s (16×16×16 k-mesh) on 16 vCPUs (Intel Xeon), summing to 3.1 min."]}}